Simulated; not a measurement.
{"formula": "MgTiCu4In2", "space_group": "P4/mmm", "property": "Bader charges", "method": {"name": "r²SCAN, with Bader's analysis of the density", "program": "our DFT code", "known_error": "In our tests on over 100 crystals, our DFT code's and VASP's mean charges of an element differed by 0.01 e in the median, and by about 0.3 e at most, in perchlorates, where our DFT code's match a calculation with all the electrons."}, "notes": ["Sites are numbered by element in the order of the structure's list, and are given only where an element's atoms differ by 0.05 e or more.", "A Bader charge is not an oxidation state: in a salt it's usually smaller, and in an alloy it also counts how the atoms share the space.", "Our own script averages the atoms' charges, and gives any maximum of the density on a bond between two like atoms of a non-metal or metalloid to those atoms.", "Electrons between the atoms, as in an electride, count as an atom's unless the density has a maximum there."], "caution": "The crystal's structure or ground state is in some doubt; see the notes after the results.", "values": {"mean_charges_e": {"Mg": 1.6, "Ti": 1.29, "Cu": -0.67, "In": -0.1}, "charges_of_unlike_sites_e": {"In1": 0.0, "In2": -0.2}, "mean_basin_volumes_Å3": {"Mg": 5.8, "Ti": 11.0, "Cu": 16.6, "In": 19.5}}, "structure": {"cell": {"a": 4.408, "c": 6.297}, "sites": [["Mg", "1a", 0, 0, 0], ["Ti", "1d", 0.5, 0.5, 0.5], ["Cu", "4i", 0, 0.5, 0.2591], ["In", "1b", 0, 0, 0.5], ["In", "1c", 0.5, 0.5, 0]], "relaxed_in": "r²SCAN", "starting_structure": "a calculated one from the Open Quantum Materials Database"}, "ground_state": {"method": "r²SCAN", "program": "our DFT code", "energy_above_hull_meV_per_atom": 35, "magnetic_order": "antiferromagnetic"}, "notes_on_the_results": {"notes": ["The remaining notes are on the crystal's structure and ground state.", "Only some starts reach its moments, and DFT often gives such a metal moments that the real one lacks, so this one's may not be real."]}, "run_times": {"this_property": ["Our DFT code, r²SCAN single point with Bader charges (16 atoms, 400 k-points, spin-polarised): 35 s on 16 vCPUs (AMD EPYC)."]}}